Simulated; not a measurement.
{"formula": "WNi3", "space_group": "Pmmn", "property": "Bader charges", "method": {"name": "r²SCAN, with Bader's analysis of the density", "program": "our DFT code", "known_error": "In our tests on over 100 crystals, our DFT code's and VASP's mean charges of an element differed by 0.01 e in the median, and by about 0.3 e at most, in perchlorates, where our DFT code's match a calculation with all the electrons."}, "notes": ["A Bader charge is not an oxidation state: in a salt it's usually smaller, and in an alloy it also counts how the atoms share the space.", "Our own script averages the atoms' charges, and gives any maximum of the density on a bond between two like atoms of a non-metal or metalloid to those atoms.", "Electrons between the atoms, as in an electride, count as an atom's unless the density has a maximum there.", "The values leave out spin–orbit coupling."], "caution": "The crystal's structure or ground state is in some doubt; see the notes after the results.", "values": {"mean_charges_e": {"W": 0.85, "Ni": -0.28}, "mean_basin_volumes_Å3": {"W": 13.4, "Ni": 10.9}}, "structure": {"origin_choice": 2, "cell": {"a": 4.205, "b": 4.987, "c": 4.414}, "sites": [["W", "2a", 0.25, 0.25, 0.1542], ["Ni", "2b", 0.25, 0.75, 0.1644], ["Ni", "4e", 0.25, 0.5021, 0.6591]], "relaxed_in": "r²SCAN", "starting_structure": "a calculated one from the Alexandria database"}, "ground_state": {"method": "r²SCAN", "program": "our DFT code", "energy_above_hull_meV_per_atom": 0, "magnetic_order": "none"}, "notes_on_the_results": {"notes": ["The remaining notes are on the crystal's structure and ground state.", "Learned potentials relaxed some other structures of this formula and put them higher, and DFT didn't calculate them, so one may still be lower."]}, "run_times": {"this_property": ["Our DFT code, r²SCAN single point with Bader charges (8 atoms, 896 k-points): 26 s on 4 vCPUs (AMD EPYC)."]}}